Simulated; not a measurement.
{"formula": "Y3Pd2Pt", "space_group": "P2_1/m", "property": "electric field gradients and quadrupole couplings", "method": {"name": "r²SCAN", "program": "our DFT code", "known_error": "These runs use's own PAW data, which differ from the ground state's."}, "notes": ["The gradients are for atoms at rest. Vzz is the tensor's principal value of largest size. A coupling is the size of eQVzz/h, for the isotope's tabulated quadrupole moment Q (Stone, IAEA, INDC(NDS)-0833, 2021). A site's number counts its element's sites in the structure's order.", "Spin–orbit coupling is left out, which can move the gradients at and beside Pt. In our tests it moved some heavy elements' by next to nothing, and Bi's in Bi₂Se₃ by over half.", "We haven't compared a gradient at Pt with measurement, so the known error doesn't cover it."], "structure": {"cell": {"a": 5.546, "b": 4.547, "c": 10.626, "beta": 96.74}, "sites": [["Y", "2e", 0.0982, 0.25, 0.2865], ["Y", "2e", 0.2428, 0.25, 0.9578], ["Y", "2e", 0.3867, 0.25, 0.6221], ["Pd", "2e", 0.5897, 0.25, 0.1979], ["Pd", "2e", 0.8547, 0.25, 0.5243], ["Pt", "2e", 0.7306, 0.25, 0.8602]], "relaxed_in": "r²SCAN", "starting_structure": "a guess, made by putting other elements into another crystal's structure, and relaxing or resizing it with learned potentials"}, "values": {"sites": {"Y1": {"Vzz_1e21_V_per_m2": 5.6, "asymmetry": 0.5}, "Y2": {"Vzz_1e21_V_per_m2": -0.47, "asymmetry": 0.07}, "Y3": {"Vzz_1e21_V_per_m2": 4.54, "asymmetry": 0.67}, "Pd1": {"Vzz_1e21_V_per_m2": -7.4, "asymmetry": 0.35, "isotope": "105Pd", "quadrupole_coupling_size_MHz": 118, "highest_NQR_line_MHz": 34.6}, "Pd2": {"Vzz_1e21_V_per_m2": -6.45, "asymmetry": 0.25, "isotope": "105Pd", "quadrupole_coupling_size_MHz": 103, "highest_NQR_line_MHz": 30.5}, "Pt": {"Vzz_1e21_V_per_m2": -17.6, "asymmetry": 0.74, "Vzz_axis": "along b"}}}, "ground_state": {"method": "r²SCAN", "program": "our DFT code", "energy_above_hull_meV_per_atom": 0, "magnetic_order": "none"}, "notes_on_the_results": {"notes": ["By Löwdin's projections in our DFT code, Pt's d orbitals hold 9.06 electrons, and dxy + dx²−y² − (dxz + dyz)/2 − dz² is +0.02, with z along the axis of Vzz. These counts move charge from anions to cations, so they compare only between sites with like neighbours, and to about 0.03 electron. A positive imbalance makes Vzz more positive, but uneven p orbitals, which aren't counted, often outweigh it.", "The gradient at Pd1, Pd2 and Pt is what is left of large parts that cancel. In our repeats of gradients over 0.3 × 10²¹ V/m² that passed our other checks, our DFT code's and VASP's sizes differed by over a quarter at 3 of 36 sites of Pd.", "At Y1, Y2, Y3, Pd1 and Pd2, a coarser mesh of k-points may change the gradient by up to a quarter, or by 0.04 × 10²¹ V/m² where it is small."]}, "run_times": {"this_property": ["Our DFT code, r²SCAN single point with electric field gradients (12 atoms, 720 k-points): 56 s on 16 vCPUs (Intel Xeon).", "Our DFT code, r²SCAN single point with electric field gradients on a coarser k-mesh as a check (12 atoms, 360 k-points): 39 s on 4 vCPUs (Intel Xeon).", "Our DFT code, r²SCAN single point (12 atoms, 360 k-points): 21 s on 16 vCPUs (AMD EPYC).", "Together these used 23 vCPU-minutes."]}}